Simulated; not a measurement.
{"formula": "ScAsO4", "space_group": "I4_1/amd", "property": "point defect", "of": {"defect": "Mg on Sc's site"}, "method": {"name": "HSE06 supercell at one k-point, with the atoms held where r²SCAN left them after a search in PBEsol, and corrected for its size", "program": "VASP 6.6.1, with our DFT code for the band gap and the permittivities, and pydefect 0.10.1 for the correction", "known_error": "Only two deep acceptors' levels were checked, which were 0.06 and 0.13 eV deeper than measured; it binds localised holes less deeply than our study in r²SCAN, by up to 2 eV in the widest gaps."}, "notes": ["Charges from +3 to −1 were calculated, in a supercell of 72 atoms whose images lie 9.5 Å apart. There, at one mean-value k-point, away from Γ, VASP relaxed 16 defect structures with PBEsol, and then, with r²SCAN, the best at each charge that the defect held. A relaxation stops, often at its first step in the second functional, once it is predicted to gain under 4 meV more in the first or 8 meV in the second, and that gain is counted. One that runs out of steps may have up to 50 meV left. The size correction (after Kumagai and Oba) uses a static permittivity of 11.9 to 14.4 by axis.", "Only the nearest neighbours are listed, so longer bonds may be left out.", "The remaining notes are on the crystal's structure and ground state.", "The gap in r²SCAN is typically 20 to 30% too narrow, by our tests."], "caution": "Some of these results are doubtful; see the notes after them.", "structure": {"origin_choice": 2, "cell": {"a": 6.725, "c": 6.119}, "sites": [["Sc", "4a", 0, 0.75, 0.125], ["As", "4b", 0, 0.25, 0.375], ["O", "16h", 0, 0.0631, 0.1918]], "relaxed_in": "r²SCAN", "starting_structure": "a calculated one from the Materials Project"}, "values": {"host_band_gap_eV": 6.0, "stable_charges": null, "transition_levels": [{"charges": "+2/-1", "above_valence_band_eV": null, "below_conduction_band_eV": null}]}, "ground_state": {"method": "r²SCAN", "program": "our DFT code", "energy_above_hull_meV_per_atom": 0, "magnetic_order": "none"}, "notes_on_the_results": {"notes": ["VASP then ran HSE06 on four of the defect's structures and on the perfect cell, with the atoms held. Those are the states that were stable in r²SCAN or might become so, and the hybrid hasn't tested any other charge. The valence-band top is the perfect cell's highest level, moved by r²SCAN's step from its k-point to the true top, and the gap of 6.0 eV is HSE06's by our DFT code.", "The study in r²SCAN has these doubts. The closed shell at a charge of +1 came out unstable beside a stable open one, from whose structure it wasn't started. So a lower form or spin of it may have been missed, and its energy and levels aren't settled. By this method a hole also traps itself in the perfect crystal, by 0.54 eV, so no more than the rest of its depth binds it to the defect. The hybrid ran only on its structures, so a level beside a charge of +1 isn't settled here either.", "As the Fermi level rises through the gap, the defect's charge seems to go from +2 to −1. (+2/−1) isn't settled, and came out 0.97 eV above the valence-band top and 5.03 eV below the conduction-band bottom. It takes more than one electron at once (negative U), and there the charge +1 lies 0.44 eV higher and 0 lies 0.25 eV higher.", "Counting from the valence-band top, the study from r²SCAN's energies, in the same gap, has (+2/0) unsettled at 0.74 eV; (0/−1) at 1.11 eV. That study's energy at a charge of 0 isn't plain r²SCAN's, whose self-interaction tends to spread a carrier. The trapped hole's energy is taken from its orbital, as calculated in the same structure without that carrier. Not all of that study's levels are settled.", "At a charge of −1, it has 8 O at 2.13 to 2.39 Å, where Sc had 8 O at 2.15 to 2.31 Å. At a charge of +2, with one unpaired electron and 90% of the atoms' spin on two O, it has 7 O at 1.90 to 2.21 Å, where Sc had 8 O at 2.15 to 2.31 Å (of which 1 O is now 2.92 Å away), and lies 0.4 Å off the site, and one O atom has moved 1.3 Å off its site, and two O have formed a bond of 1.34 Å.", "At a charge of +2, HSE06 leaves a force of 1.4 eV/Å, net of any in the perfect cell, on an atom, so that state might gain up to some tenths of an eV by relaxing. With self-interaction taken out, the study in r²SCAN traps a hole 1.11 eV from the valence-band top, at a charge of 0. Methods can differ by half an eV or more on such a carrier, even on one structure.", "HSE06 often makes so wide a gap too narrow, by a few tenths of an eV or, in the widest, by over 2 eV, so levels may lie further from one edge or both than is given, and one just inside the true gap may be missed."]}, "run_times": {"this_property": ["Our DFT code, r²SCAN single point (12 atoms, 4×4×4 k-mesh): 9 s on 4 vCPUs (Intel Xeon Platinum 8488C).", "Our DFT code, HSE06 single point with band energies (12 atoms, 32 k-points, bands at 1 k-point): 15 s on 16 vCPUs (AMD EPYC).", "Our DFT code, r²SCAN single point with band energies (12 atoms, 5×5×5 k-mesh, bands at 4 k-points): 7 s on 4 vCPUs (AMD EPYC).", "Our DFT code, r²SCAN DFPT Γ-point phonons, permittivity and Born charges with their ground state (12 atoms, 4×4×4 k-mesh, further k-points of its own for the field's response): 42 s on 4 vCPUs (Intel Xeon 6975P-C).", "pydefect, finite-size charge corrections, 28 runs: 2 to 3 s each on 4 vCPUs, summing to 61 s.", "Its runs, timed or not, include those on the perfect crystal, and the semilocal search for the defect's structures."]}}